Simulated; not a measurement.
{"formula": "Ba2NiRuO6", "space_group": "P6_3/mmc", "property": "relaxed structure and formation energy", "method": {"name": "r²SCAN+U (U = 2.4 eV on Ni)", "program": "dft", "known_error": "On oxides and halides with a U in our tests, it missed measured formation enthalpies by 0.03 eV per atom and volumes by 1% on average. Its competing phases and elements may have used any of our builds. Put on one zero, their energies agreed within 0.13 meV per atom in nine of ten, but about one magnetic run in fifty ended in another state."}, "notes": ["A learned potential took the relaxation's first steps, and DFT finished it. No distortion of lower symmetry was looked for, except any that an order of spins or orbitals brings, so the crystal may be unstable against one.", "The hull is built from a list of measured and predicted phases of these elements, in the same method. Most of those were relaxed by a learned potential and then loosely by DFT, which in a few left the potential's cell as it was.", "The energies of the metals with a U, and of O₂, F₂ and Cl₂, each have a shift that is fitted to measured formation enthalpies.", "The states at the Fermi level are averaged over about 0.1 eV.", "A label such as Ba1 counts that element's sites, in the structure's order.", "The formation energy is relative to bcc Ba, Ni's fitted energy, hcp Ru and O₂'s fitted energy.", "The relaxed crystal is itself among the listed phases, one from the Materials Project.", "The calculation leaves out spin–orbit coupling, which is strong on Ru, and can change or remove the moments, and with them the order and any gap.", "r²SCAN+U can choose the wrong magnetic order, or give one to a crystal that really has none."], "caution": "Some of these results are doubtful; see the notes after them.", "values": {"formation_energy_eV_per_atom": -2.037, "energy_above_hull_meV_per_atom": 55, "band_gap_eV": 0.0, "states_at_fermi_level_per_eV_per_atom": 0.3, "unenhanced_sommerfeld_coefficient_mJ_per_K2_per_mol_of_atoms": 0.7, "density_g_per_cm3": 6.62, "volume_Å3_per_atom": 13.31, "magnetic_order": "antiferromagnetic", "kind_of_order_is_decided_in_this_method": false, "net_moment_μB_per_formula_unit": 0.0, "dimensions_of_bonding": 3, "is_polar": false, "nearest_neighbours_Å": {"Ru–O": 1.89, "Ni–O": 1.98, "Ba–O": 2.79}, "neighbours": {"Ba1 and Ba2": "12 O at 2.85 to 2.89 Å", "Ba3": "12 O (3 at 2.79, 6 at 2.85 and 3 at 3.07 Å) [BaO₁₂ cuboctahedron]", "Ni": "6 O (3 at 1.98 and 3 at 2.10 Å) [NiO₆ octahedron]", "Ru": "6 O (3 at 1.89 and 3 at 2.01 Å) [RuO₆ octahedron, angles 78 to 96°]", "O1": "2 Ni at 1.98 Å (180° apart) and 4 Ba (2 at 2.79 and 2 at 2.85 Å)", "O2": "2 Ru at 2.01 Å (86° apart) and 4 Ba (2 at 2.85 and 2 at 3.07 Å)", "O3": "1 Ru at 1.89 Å, 1 Ni at 2.10 Å (Ru–O–Ni 174°) and 4 Ba (2 at 2.85, 1 at 2.88 and 1 at 2.89 Å)"}, "shortest_distances_of_other_pairs_Å": {"Ru–Ru": 2.75, "Ba–Ni": 3.36, "Ba–Ru": 3.36, "Ni–Ni": 3.96, "Ba–Ba": 3.99, "Ni–Ru": 3.99}, "lowest_mixture_of_other_formulas": [{"formula": "Ba3NiRu2O9", "space_group": "P6_3/mmc", "share_of_atoms": 0.75, "formation_energy_eV_per_atom": -2.164, "structure_is_from": "the Materials Project"}, {"formula": "BaNiO3", "space_group": "P6_3/mmc", "share_of_atoms": 0.25, "formation_energy_eV_per_atom": -1.875, "structure_is_from": "the Materials Project"}], "energy_above_that_mixture_meV_per_atom": 55}, "structure": {"cell": {"a": 5.696, "c": 18.943}, "sites": [["Ba", "2a", 0, 0, 0], ["Ba", "2c", "1/3", "2/3", 0.25], ["Ba", "4f", "1/3", "2/3", 0.6193], ["Ni", "4f", "1/3", "2/3", 0.058], ["Ru", "4e", 0, 0, 0.1775], ["O", "6g", 0.5, 0, 0], ["O", "6h", 0.8511, 0.7022, 0.25], ["O", "12k", 0.1643, 0.3286, 0.1257]], "relaxed_in": "r²SCAN+U (U = 2.4 eV on Ni)", "before_relaxation": {"source": "a calculated one from the Materials Project", "space_group": "P6_3/mmc", "cell": {"a": 5.783, "c": 19.298}, "sites": [["Ba", "2a", 0, 0, 0], ["Ba", "2c", "1/3", "2/3", 0.25], ["Ba", "4f", "1/3", "2/3", 0.6182], ["Ni", "4f", "1/3", "2/3", 0.0561], ["Ru", "4e", 0, 0, 0.1775], ["O", "6g", 0.5, 0, 0], ["O", "6h", 0.8493, 0.6986, 0.25], ["O", "12k", 0.1668, 0.3336, 0.1282]]}}, "notes_on_the_results": {"notes": ["Through its 12 O, Ba1 shares faces with 6 Ba, 6 Ni and 2 Ru, and corners with 12 Ba. Through its 12 O, Ba2 shares faces with 6 Ba, 2 Ni and 6 Ru, and corners with 12 Ba. Through its 12 O, Ba3 shares faces with 7 Ba, 4 Ni and 3 Ru, and corners with 9 Ba and 3 Ru. Through its 6 O, Ni shares faces with 8 Ba, and corners with 3 Ni (Ni–O–Ni 180°) and 3 Ru. Through its 6 O, Ru shares faces with 7 Ba and 1 Ru, and corners with 3 Ba and 3 Ni.", "Another structure of this formula, one from Alexandria in space group Fm-3m, lies 33 meV per atom below the crystal. That structure has a formation energy of −2.071 eV per atom and 12.9 Å³ per atom, and is listed with 10 atoms in its primitive cell. On its own mesh of k-points, that structure's gap is zero in r²SCAN+U (a full calculation may find another magnetic order, and a gap that differs by about 1 eV).", "The magnetic order is undecided, since the lowest states are too close to rank with confidence.", "The Ru ions lie on a symmetry axis and, by a rough count from the net moment, may have their d level partly filled, and no run started from a Jahn–Teller distortion that alternates from ion to ion. So r²SCAN+U could have missed a gap that needs such a distortion, or an order of the orbitals or charges.", "Occupations of the d shells' natural orbitals, out of 1 for each spin, with U = 2.4 eV on Ni: Ni, majority 1.00 × 3, 0.92 × 2 and minority 0.99 × 3, 0.17 × 2.", "The electrons with a U may settle in several states, and this is the lowest that a search found in this cell.", "Any gap is under 0.05 eV. Its Fermi level lies about 0.8 eV below a gap of about 0.4 eV, with 4 holes between them for every 40 atoms.", "The crystal comes out as a metal with its U, which suits insulators: a U favours moments, and an order of charges or orbitals that would open a gap can be missed."]}, "run_times": {"relaxation_and_ground_state": ["The learned potential PET-OMat, first guess at the structure, which DFT may not use (40 atoms): 13 s on 4 vCPUs (AMD EPYC).", "r²SCAN+U single point, 59 runs (spin-polarised): from 20 s (40 atoms, 72 k-points, light settings) to 4.7 min (160 atoms, 24 k-points, light settings) on 16 vCPUs, summing to 59 min.", "r²SCAN+U single point, 3 runs (40 atoms, light settings): from 18 s (16 k-points, spin-polarised) to 35 s (72 k-points) on 4 vCPUs (Intel Xeon), summing to 74 s.", "r²SCAN+U search for the lowest filling of the orbitals, 2 runs (40 atoms, 9 k-points, spin-polarised, light settings): 31 s to 7.1 min each on 4 vCPUs (Intel Xeon).", "r²SCAN+U relaxation, 3 runs (40 atoms, 98 k-points, spin-polarised): from 50 s (5 steps) to 2.5 min (6 steps) on 16 vCPUs (Intel Xeon), summing to 4.8 min.", "r²SCAN+U single point with band energies (40 atoms, 243 k-points, bands at 69 k-points, spin-polarised): 96 s on 16 vCPUs (Intel Xeon).", "Together these used 18 vCPU-hours."]}}